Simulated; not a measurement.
{"material": "amorphous SiO₂/largely crystalline HfO₂ with an oxide layer of Bi, at 10.9×10¹⁴ cations/cm²", "family": "thinner and thicker dipole layers between amorphous silica and largely crystalline hafnia", "design": {"dopant": "Bi", "codopant": null, "share": 50, "cations": 12}, "added_cations_1e14_per_cm2": {"Bi": 10.88}, "method": "Learned potentials made this structure. NEP89 quenched the two films, and PET-MAD relaxed them, and then, with every mass set to 25 u, melted the middle of the stack at 5000 K, held it at 3200 K for 4.5 ps, cooled it to 1400 K in 9 ps and then to 100 K, and relaxed it. r²SCAN at 500 eV (PAW, Γ point, dipole correction) then relaxed it for up to 12 steps, towards 0.12 eV/Å. Atoms tagged 0 stayed where the potentials put them, and those tagged 2 moved as one body. The undoped stacks' and crystalline oxides' values were calculated beforehand in the DFT code, with the same PAW files. A threshold shift is the vacuum step of a blank, which is the same stack with a layer of HfO₂, less this stack's. The blank's layer has as many cations as this one. What HSE06 adds to the blank is taken from a blank with eight. No cell was tested for whether bonds still join the silica to the hafnia.", "check_against_measurements": "At this dose the method failed its check. With La, Al and Y, mean shifts from the blank were 0.37 V off, where predicting no shift gives 0.29, though the three came out in the measured order. From the stack with no layer, which wasn't the check's zero, they were 0.20 V off. The measured values were interpolated or scaled from other doses, and the other elements and quantities are unchecked at this one. No measured shift was compared for Bi.", "limits": "There is no silicon channel, gate metal or fixed charge, and the layer was put at the interface by hand. The potentials have no explicit long-range electrostatics. PET-MAD's energies favour large dipoles more than r²SCAN's do, so it probably exaggerates differences between layers. The slab's free faces can set its gap. The melt's height is fixed by an assumed volume for each oxide, which the added thickness mostly repeats.", "note": "This is one small glass. Its step scatters from glass to glass by 0.6 to 1.2 V, depending on the layer, so only the mean of many is a prediction. A state's shares are as the DFT code divides it among the atoms, and another division would give other shares.", "zero_of_the_shifts": "The blank only adds HfO₂ to HfO₂, which should shift nothing, yet its vacuum step lies 0.41 ± 0.05 V from that of the stack with no layer, for an unknown cause. So the zero of these shifts is unsure by about that much, and those from the blank were mostly more negative than the measured ones.", "threshold_shift_of_all_cells_V": {"mean": -0.987, "standard_error": 0.062, "cells": 127, "mean_from_the_stack_with_no_layer": -0.577}, "r2SCAN": {"vacuum_step_hafnia_less_silica_eV": -0.125, "slab_gap_eV": 3.151, "highest_filled_state_shares": {"Si": 0.0, "O": 0.95, "Hf": 0.05, "Bi": 0.0}, "lowest_empty_state_shares": {"Si": 0.01, "O": 0.43, "Hf": 0.02, "Bi": 0.54}, "threshold_shift_V": -2.458, "largest_force_left_eV_per_angstrom": 0.08, "dopants": {"Bi": {"effective_coordination_number": 3.77, "oxygen_bond_angstrom": 2.199, "share_of_its_oxygens_on_Si": 0.69, "share_of_its_oxygens_on_Hf": 0.22}}, "Si_O_Si_bridges": 37, "oxygens_on_one_Si": 22, "O_O_bonds": 0}, "structure_from_the_learned_potentials": {"cell_angstrom": [10.5, 10.5, 31.0], "elements": "Si O O O O O Si O O O O O Si Si O Si O O O Si O O O Si O Si Si Si O O Si Si O Si Si Si O O O Si Si O Si O O Si O O O O O Si O Si O O O O Si O Si O Si O O O O O O O O O O O O O O O Hf Hf O O O O O Hf Hf Hf Hf O O O O O O O Hf O Hf Hf O Hf O Hf Hf O O O O O Hf O O O O O O Hf O O O Hf O O Hf Hf O Hf O O Hf O Hf Hf O Hf O O O O O O Hf Hf Bi Bi O O Bi Bi O O O O O O Bi Bi Bi Bi O O O O O O O O O Bi Bi Bi Bi O", "tags": "110111110011111110000100100001110110001000001000001010101010001011100111111222121221212111212211212222212221112112122112121111122212212211122211111111111111111111111111111111", "positions_angstrom": [[10.008, 0.945, 11.419], [9.558, 4.531, 13.93], [5.498, 1.942, 7.654], [5.103, 7.673, 11.702], [6.145, 3.793, 13.578], [3.588, 8.209, 9.612], [2.593, 6.984, 9.25], [8.87, 10.32, 11.262], [8.62, 5.064, 6.554], [3.021, 6.167, 7.86], [3.429, 1.031, 12.232], [6.992, 4.5, 11.192], [4.989, 8.566, 10.382], [5.813, 3.713, 12.0], [1.303, 4.244, 12.58], [7.075, 8.677, 16.984], [7.888, 9.031, 18.368], [2.45, 4.68, 5.651], [6.457, 4.384, 7.883], [3.416, 8.642, 6.115], [3.221, 0.674, 7.294], [8.221, 5.763, 9.144], [1.993, 8.897, 6.911], [6.089, 3.212, 6.832], [9.716, 6.6, 15.858], [8.752, 9.887, 7.176], [2.376, 6.126, 6.345], [6.188, 8.374, 7.666], [5.011, 3.895, 5.828], [3.836, 1.675, 9.774], [10.434, 5.162, 12.738], [4.592, 1.092, 11.116], [9.232, 0.253, 5.876], [8.15, 5.581, 10.769], [6.123, 3.249, 15.158], [0.744, 7.982, 7.438], [3.233, 3.182, 7.646], [9.786, 8.64, 7.348], [1.098, 7.605, 8.974], [7.53, 5.58, 7.67], [8.826, 3.444, 6.455], [0.48, 1.343, 7.494], [0.002, 1.269, 5.934], [3.533, 9.895, 5.085], [2.475, 6.031, 10.531], [3.462, 3.5, 6.047], [7.404, 2.807, 5.984], [4.726, 8.61, 7.048], [8.807, 0.345, 8.495], [3.287, 2.171, 5.14], [2.314, 1.282, 18.246], [3.953, 1.818, 8.196], [0.985, 0.23, 11.539], [2.821, 0.724, 5.688], [7.939, 7.016, 11.503], [9.991, 2.781, 5.527], [5.764, 2.118, 11.542], [9.069, 2.975, 7.997], [1.976, 10.284, 17.665], [6.768, 6.92, 7.248], [9.789, 1.638, 8.554], [0.836, 6.633, 6.507], [2.132, 0.11, 12.697], [7.237, 9.408, 7.002], [5.116, 10.13, 10.8], [10.201, 1.895, 10.089], [9.658, 1.785, 12.764], [3.229, 7.18, 5.434], [1.272, 0.677, 5.173], [9.651, 5.101, 11.282], [4.336, 4.329, 11.73], [6.162, 8.398, 9.276], [1.277, 7.081, 20.27], [8.901, 5.355, 22.264], [8.91, 1.877, 22.263], [10.028, 5.375, 25.866], [1.971, 5.381, 25.906], [7.539, 3.633, 24.098], [2.392, 1.788, 20.544], [0.823, 0.125, 25.486], [3.682, 8.808, 22.248], [10.066, 3.625, 23.909], [1.972, 8.874, 25.906], [8.883, 8.921, 22.153], [4.773, 5.387, 25.847], [10.29, 0.108, 21.763], [3.404, 8.88, 24.371], [10.346, 3.605, 21.748], [2.403, 5.319, 20.542], [3.696, 0.112, 20.389], [4.774, 1.886, 25.849], [1.199, 0.057, 20.282], [10.065, 7.127, 23.909], [4.814, 7.132, 23.889], [0.898, 8.847, 22.079], [2.711, 5.421, 18.414], [8.656, 5.383, 24.393], [8.959, 3.636, 20.271], [8.656, 1.883, 24.393], [0.824, 7.128, 25.488], [7.541, 7.135, 24.098], [6.064, 0.135, 25.481], [4.773, 8.884, 25.845], [2.381, 8.876, 20.664], [0.825, 3.626, 25.488], [2.285, 0.127, 24.088], [4.813, 3.63, 23.893], [3.725, 3.514, 20.195], [6.534, 0.21, 20.266], [3.673, 5.382, 22.15], [6.066, 3.634, 25.48], [6.562, 1.688, 15.205], [6.183, 8.861, 21.933], [7.213, 5.384, 25.91], [6.19, 1.914, 22.103], [2.288, 3.63, 24.091], [10.028, 8.883, 25.865], [7.657, 8.858, 20.471], [0.925, 5.33, 22.012], [1.975, 1.876, 25.905], [7.212, 4.236, 15.889], [6.066, 7.134, 25.478], [6.19, 5.377, 22.042], [8.039, 9.635, 15.997], [5.09, 7.133, 21.718], [7.668, 5.373, 20.663], [2.784, 9.959, 16.291], [3.405, 1.879, 24.374], [7.216, 1.886, 25.915], [7.538, 0.136, 24.099], [5.045, 3.615, 21.738], [7.213, 8.886, 25.911], [3.404, 5.382, 24.373], [5.099, 0.134, 21.777], [2.285, 7.13, 24.086], [8.656, 8.885, 24.392], [6.991, 7.133, 16.593], [0.933, 1.86, 21.993], [3.652, 1.909, 22.222], [4.812, 0.133, 23.892], [10.033, 1.876, 25.862], [10.064, 0.123, 23.906], [10.33, 7.094, 21.77], [7.638, 1.922, 20.698], [0.39, 8.089, 14.882], [9.64, 8.3, 11.558], [0.39, 9.994, 17.331], [3.783, 7.195, 20.137], [7.83, 5.996, 14.925], [9.051, 0.405, 17.55], [6.512, 7.078, 20.177], [1.632, 0.742, 14.069], [2.5, 9.038, 12.825], [2.478, 8.97, 18.552], [9.49, 1.248, 15.442], [1.453, 3.834, 16.48], [3.293, 3.336, 17.477], [0.604, 5.571, 17.418], [4.602, 10.152, 15.325], [3.63, 7.245, 13.107], [0.381, 6.712, 13.08], [9.005, 0.274, 20.185], [6.495, 3.628, 20.216], [1.872, 6.951, 16.451], [4.613, 3.437, 15.742], [4.621, 8.155, 14.67], [9.266, 8.867, 13.582], [8.978, 7.043, 20.287], [1.25, 3.605, 20.167], [0.438, 2.544, 14.487], [8.104, 0.426, 14.065], [2.47, 3.982, 10.849], [3.642, 7.345, 17.731], [5.584, 9.366, 17.026]]}, "structure_after_r2SCAN": {"cell_angstrom": [10.5, 10.5, 31.0], "elements": "Si O O O O O Si O O O O O Si Si O Si O O O Si O O O Si O Si Si Si O O Si Si O Si Si Si O O O Si Si O Si O O Si O O O O O Si O Si O O O O Si O Si O Si O O O O O O O O O O O O O O O Hf Hf O O O O O Hf Hf Hf Hf O O O O O O O Hf O Hf Hf O Hf O Hf Hf O O O O O Hf O O O O O O Hf O O O Hf O O Hf Hf O Hf O O Hf O Hf Hf O Hf O O O O O O Hf Hf Bi Bi O O Bi Bi O O O O O O Bi Bi Bi Bi O O O O O O O O O Bi Bi Bi Bi O", "tags": "110111110011111110000100100001110110001000001000001010101010001011100111111222121221212111212211212222212221112112122112121111122212212211122211111111111111111111111111111111", "positions_angstrom": [[10.037, 0.817, 11.4], [9.555, 4.378, 13.83], [5.498, 1.942, 7.654], [5.143, 7.624, 11.678], [6.097, 3.752, 13.557], [3.581, 8.189, 9.631], [2.59, 6.968, 9.252], [8.999, 10.118, 11.147], [8.62, 5.064, 6.554], [3.021, 6.167, 7.86], [3.46, 1.082, 12.235], [7.0, 4.509, 11.194], [4.995, 8.547, 10.387], [5.823, 3.69, 11.973], [1.318, 4.052, 12.514], [6.98, 8.266, 16.888], [7.87, 8.492, 18.25], [2.45, 4.68, 5.651], [6.457, 4.384, 7.883], [3.416, 8.642, 6.115], [3.221, 0.674, 7.294], [8.225, 5.755, 9.135], [1.993, 8.897, 6.911], [6.089, 3.212, 6.832], [9.712, 6.337, 15.861], [8.752, 9.887, 7.176], [2.376, 6.126, 6.345], [6.188, 8.374, 7.666], [5.011, 3.895, 5.828], [3.84, 1.65, 9.765], [10.477, 4.999, 12.676], [4.611, 1.085, 11.115], [9.232, 0.253, 5.876], [8.192, 5.547, 10.762], [6.152, 3.075, 15.099], [0.744, 7.982, 7.438], [3.233, 3.182, 7.646], [9.786, 8.64, 7.348], [1.102, 7.602, 8.969], [7.53, 5.58, 7.67], [8.826, 3.444, 6.455], [0.48, 1.343, 7.494], [0.002, 1.269, 5.934], [3.533, 9.895, 5.085], [2.459, 5.988, 10.506], [3.462, 3.5, 6.047], [7.404, 2.807, 5.984], [4.726, 8.61, 7.048], [8.807, 0.345, 8.495], [3.287, 2.171, 5.14], [2.234, 0.641, 18.16], [3.953, 1.818, 8.196], [1.051, 0.199, 11.596], [2.821, 0.724, 5.688], [8.049, 6.979, 11.506], [9.991, 2.781, 5.527], [5.802, 2.112, 11.472], [9.069, 2.975, 7.997], [1.944, 9.662, 17.555], [6.768, 6.92, 7.248], [9.789, 1.638, 8.554], [0.836, 6.633, 6.507], [2.214, 0.108, 12.742], [7.237, 9.408, 7.002], [5.106, 10.11, 10.806], [10.227, 1.819, 10.092], [9.555, 1.59, 12.733], [3.229, 7.18, 5.434], [1.272, 0.677, 5.173], [9.687, 5.001, 11.216], [4.346, 4.306, 11.668], [6.156, 8.404, 9.268], [1.204, 6.376, 20.062], [8.847, 4.662, 22.095], [8.857, 1.182, 22.116], [9.968, 4.672, 25.711], [1.911, 4.678, 25.75], [7.479, 2.93, 23.942], [2.327, 1.096, 20.37], [0.763, -0.578, 25.331], [3.63, 8.103, 22.091], [10.005, 2.922, 23.754], [1.912, 8.171, 25.75], [8.836, 8.228, 21.985], [4.713, 4.684, 25.692], [10.248, -0.588, 21.619], [3.343, 8.177, 24.216], [10.282, 2.914, 21.594], [2.338, 4.621, 20.401], [3.643, -0.583, 20.251], [4.714, 1.183, 25.694], [1.14, -0.652, 20.128], [10.005, 6.424, 23.754], [4.754, 6.429, 23.734], [0.856, 8.133, 21.918], [2.736, 4.774, 18.265], [8.596, 4.68, 24.238], [8.889, 2.936, 20.12], [8.596, 1.18, 24.238], [0.763, 6.424, 25.333], [7.481, 6.432, 23.943], [6.004, -0.568, 25.326], [4.713, 8.181, 25.69], [2.333, 8.185, 20.506], [0.765, 2.923, 25.333], [2.225, -0.576, 23.932], [4.753, 2.927, 23.738], [3.664, 2.836, 20.002], [6.489, -0.483, 20.142], [3.615, 4.681, 21.984], [6.006, 2.931, 25.325], [6.5, 1.501, 14.985], [6.136, 8.16, 21.791], [7.153, 4.682, 25.755], [6.127, 1.228, 21.972], [2.228, 2.927, 23.936], [9.968, 8.18, 25.71], [7.596, 8.145, 20.338], [0.874, 4.647, 21.859], [1.915, 1.173, 25.75], [7.356, 3.952, 15.79], [6.006, 6.431, 25.322], [6.133, 4.683, 21.885], [7.886, 9.281, 15.922], [5.036, 6.444, 21.576], [7.599, 4.671, 20.504], [2.68, 9.416, 16.122], [3.344, 1.176, 24.218], [7.156, 1.183, 25.76], [7.477, -0.567, 23.944], [4.973, 2.918, 21.584], [7.153, 8.183, 25.756], [3.344, 4.679, 24.218], [5.044, -0.56, 21.633], [2.225, 6.427, 23.931], [8.595, 8.182, 24.237], [6.876, 6.735, 16.473], [0.875, 1.17, 21.82], [3.594, 1.232, 22.05], [4.752, -0.57, 23.737], [9.973, 1.174, 25.707], [10.004, -0.58, 23.751], [10.269, 6.399, 21.606], [7.565, 1.237, 20.579], [0.468, 7.806, 14.961], [9.815, 8.165, 11.587], [0.348, 9.337, 17.208], [3.731, 6.53, 19.976], [7.868, 5.733, 14.823], [9.057, -0.163, 17.583], [6.443, 6.393, 20.014], [1.74, 0.728, 14.129], [2.701, 9.07, 12.864], [2.498, 8.344, 18.394], [9.454, 0.912, 15.441], [1.375, 3.357, 16.419], [3.264, 2.812, 17.349], [0.571, 5.143, 17.357], [4.549, 9.702, 15.292], [3.576, 7.098, 12.96], [0.477, 6.515, 13.052], [8.979, -0.37, 20.027], [6.418, 2.926, 20.07], [1.907, 6.424, 16.38], [4.712, 3.355, 15.812], [4.604, 7.726, 14.633], [9.474, 8.753, 13.59], [8.913, 6.352, 20.12], [1.18, 2.933, 20.007], [0.307, 2.332, 14.521], [8.083, 0.16, 14.038], [2.481, 3.917, 10.792], [3.718, 6.712, 17.621], [5.481, 8.924, 17.027]]}, "run_times": ["melt and quench of 2 cells with the learned potential PET-MAD, 64 runs (174 atoms): 2,103 to 5,799 s each on 4 vCPUs (AMD EPYC, Intel Xeon).", "r²SCAN relaxation, 127 runs (174 atoms): 125 to 728 s each on 16 vCPUs (AMD EPYC, Intel Xeon).", "HSE06 single point, 4 runs (174 atoms): 515 to 901 s each on 16 vCPUs (AMD EPYC)."]}